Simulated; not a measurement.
{"formula": "CdZnSe2", "space_group": "Pmn2_1", "property": "orbital make-up of the electronic states", "method": {"name": "r²SCAN+rVV10, with Löwdin's projections of the states", "program": "our DFT code", "known_error": "In our tests on 61 crystals, our DFT code and VASP agreed within 0.05 eV on a centre and 1 point on a share nine times in ten, but another choice of orbitals often changes a share by 10 to 60% of itself, and typically moves a centre by 0.1 eV, or by 0.3 for an early metal's d and 0.7 for a metal's p."}, "notes": ["Our DFT code projects the states on free atoms' orbitals, made orthogonal by Löwdin's method, and our own script averages over energy, so counts and shares are approximate.", "A shell's centre is the mean energy of the middle 80% of its filled states, over all its element's atoms, and its marks are the means around their 10% and 90% points. Its count includes its share of the bonds, so a formally empty shell has one too.", "In our tests against measurement (in arXiv:1505.05245 and arXiv:2007.11150), r²SCAN put the d states of Zn and Cd 1.6 to 3.2 eV too high.", "Energies are from the valence-band top, and states are counted down to −17 eV. A shell may have gaps between its marks, so its centre is a mean and needn't be a level. Weight in a distant band can pull a mark far out, and the centre too.", "The shares of the highest filled and the lowest empty state are means over any states that are degenerate with them. Those within 0.3 eV can differ, since a flatter band nearby can outweigh that state.", "These states are calculated without spin–orbit coupling, which would split Se 4p.", "The remaining notes are on the crystal's structure and ground state.", "The gap in r²SCAN+rVV10 is typically 20 to 30% too narrow, by our tests."], "caution": "Some of these results are doubtful; see the notes after them.", "values": {"filled_shells": {"Cd 4d": {"electrons_per_atom": 10.0, "centre_eV": -8.0, "lower_mark_eV": -8.2, "upper_mark_eV": -7.7}, "Zn 3d": {"electrons_per_atom": 10.0, "centre_eV": -6.47, "lower_mark_eV": -6.6, "upper_mark_eV": -6.1}, "Se 4p": {"electrons_per_atom": 5.2, "centre_eV": -2.34, "lower_mark_eV": -5.1, "upper_mark_eV": -0.8}}, "shares_within_0.3_eV_of_the_valence_band_top_percent": {"Se 4p": 92, "Cd 4d": 4, "Zn 3d": 2, "the rest": 2}, "shares_within_0.3_eV_of_the_conduction_band_bottom_percent": {"Se 4p": 8, "the rest": 91}, "shares_of_the_highest_filled_state_percent": {"Se 4p": 93, "Cd 4d": 4, "Zn 3d": 2, "the rest": 1}, "shares_of_the_lowest_empty_state_percent": {"the rest": 100}}, "structure": {"cell": {"a": 4.119, "b": 7.26, "c": 6.751}, "sites": [["Cd", "2a", 0, 0.0935, 0], ["Zn", "2a", 0, 0.4228, 0.4973], ["Se", "2a", 0, 0.1042, 0.6106], ["Se", "2a", 0, 0.4351, 0.1325]], "relaxed_in": "r²SCAN+rVV10", "starting_structure": "a calculated one from the Alexandria database"}, "ground_state": {"method": "r²SCAN+rVV10", "program": "our DFT code", "energy_above_hull_meV_per_atom": 17, "magnetic_order": "none"}, "notes_on_the_results": {"notes": ["At the conduction-band bottom the band is so light that few k-points lie near it, so the shares within 0.3 eV of it may be off by 10 points.", "The rest of the states lies in shells that aren't named, such as most elements' outer s, or in no orbital, as between the atoms. At the conduction-band bottom it is so large that the named shells are a poor description. Most metals' empty p shells aren't projected on, so their neighbours' counts and shares take in part of that weight.", "The remaining notes are on the crystal's structure and ground state.", "Another structure of this formula, one built by analogy in space group I-42d, lies 13 meV per atom below the crystal."]}, "run_times": {"this_property": ["Our DFT code, r²SCAN+rVV10 single point with density of states (8 atoms, 96 k-points, 896-point k-mesh for the density of states): 27 s on 16 vCPUs (AMD EPYC)."]}}